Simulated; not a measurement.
{"formula": "CsPbCl3", "space_group": "Pm-3m", "property": "effective masses", "method": {"name": "r²SCAN+rVV10 without spin–orbit coupling or phonons, as the bare bands' conductivity masses, averaged over each edge's carriers at 300 K", "program": "The DFT code and BoltzTraP2 26.3.1"}, "notes": ["The distance to the next band is the least at one k-point, among the states within 0.1 eV of the edge.", "Spin–orbit coupling on its heavy atoms can change the masses markedly.", "The remaining notes are on the crystal's structure and ground state.", "A real form can lie above another if it is made at high pressure or temperature. DFT can also misrank two forms, as r²SCAN puts rutile above anatase, and hcp Co above bcc.", "Without spin–orbit coupling, the gap in r²SCAN+rVV10 of a halide of Tl or Pb is typically about 10% too narrow.", "With spin–orbit coupling a gap in r²SCAN+rVV10 is usually too narrow, so it needn't be nearer the real one than the gap without."], "caution": "Some of these results are doubtful; see the notes after them.", "structure": {"cell": {"a": 5.627}, "sites": [["Cs", "1a", 0, 0, 0], ["Pb", "1b", 0.5, 0.5, 0.5], ["Cl", "3c", 0, 0.5, 0.5]], "relaxed_in": "r²SCAN+rVV10", "starting_structure": "a calculated one from the Materials Project"}, "values": {"electron_mass_mₑ": 0.33, "electron_density_of_states_mass_mₑ": 0.93, "effective_density_of_conduction_states_at_300_K_per_cm3": 2.3e+19, "conduction_bottom_at": "R", "distance_to_the_next_conduction_band_eV": 0.0, "hole_mass_mₑ": 0.21, "hole_density_of_states_mass_mₑ": 0.2, "effective_density_of_valence_states_at_300_K_per_cm3": 2.3e+18, "valence_top_at": "R", "distance_to_the_next_valence_band_eV": 2.24}, "ground_state": {"method": "r²SCAN+rVV10", "program": "dft", "energy_above_hull_meV_per_atom": 27, "magnetic_order": "none"}, "notes_on_the_results": {"notes": ["Three bands meet at the conduction bottom.", "The remaining notes are on the crystal's structure and ground state.", "Another structure of this formula, one built by analogy with a form of CsPbBr₃, in space group Pnma, lies 17 meV per atom below the crystal."], "on_the_method": {"known_error": "Spin–orbit coupling takes much of this crystal's gap, so these masses can be far off, which our tests don't cover."}}, "run_times": {"this_property": ["r²SCAN+rVV10 single point with band energies, 4 runs (5 atoms, 54 k-points): from 5 s (bands at 1 k-point) to 12 s (bands at 106 k-points) on 4 vCPUs (AMD EPYC), summing to 34 s.", "r²SCAN+rVV10 single point with band energies, 3 runs (5 atoms, 54 k-points): from 5 s (bands at 196 k-points) to 9 s (bands at 320 k-points) on 16 vCPUs (AMD EPYC), summing to 23 s.", "BoltzTraP2, band interpolation and Boltzmann transport (5 atoms, 4 bands, 388 irreducible k-points): 16 s on 4 vCPUs (AMD EPYC).", "Together these used 9.5 vCPU-minutes."]}}